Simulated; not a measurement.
{"stack_from_the_bottom_up": "C54 TiSi2(001) | 7 atomic planes of N-terminated rock-salt TaN(111) | C54 TiSi2(001)", "subject": "The electrical resistance and the adhesion of a thin crystalline layer between two conductors, as at the floor of a via in a chip's wiring.", "series": ["Conductors on both sides of 7 atomic planes of N-terminated rock-salt TaN(111) (what changes is the conductor, and with it the match of the lattices)", "Liners between two crystals of C54 TiSi2(001) (what changes is the liner, which is one sheet, a film of about 1 nm, or a few such films)"], "method": {"structure": "Plane-wave PAW r²SCAN in our DFT code, at 0 K, with a smooth cutoff centred on 510 eV and no spin–orbit coupling. The slab has 139 atoms and 59 Å², with vacuum beyond it and a dipole correction. Its crystals share one plane lattice, at which each bulk was relaxed along the normal. Each lead's outer planes keep that bulk's spacing, and the upper ones move as one block. The rest was relaxed with 12 k-points in the plane and 0.2 eV of Gaussian smearing, without spin.", "search": "The search had two stages. In the first, the learned potentials PET-MAD-XS and PET-MAD tried 360 relaxations and short anneals. Those varied each crystal's translation and twin, and the number of each lead's atoms at its face (by whole formula units), which come from or go to its bulk. They kept only unmixed forms whose crystals stayed near their sites beneath their outermost atoms, of which r²SCAN relaxed 6. But this face of TaN can rebuild, so in the second stage it relaxed 11 starts that were made by a fixed rule. Under a perfect face of the conductor, one Ta atom of the outer plane, or about a third, two thirds or all of them, were lifted 1.9 Å, through the N plane. In another start that N plane was slipped sideways. Each was done at both of the film's faces. One more Ta was lifted in the first stage's lowest form, and in the second's for as long as that gained. A face that then had several out was tried with one fewer and with none. A slip that ended low was tried with the first stage's other counts of atoms too. On the relaxations' k-points the second stage's lowest ended 0.53 J/m² (27% of the least work that is given) under the first's, and the lowest on finer k-points is given. Each of those starts had one translation and twin, so a lower form may well exist, and no barrier to rebuilding was calculated. The quoted tests of the search, the relaxed depth and the occupations don't cover a rebuilt form such as this one. The faces' cuts, their orientation and the repeat were chosen, and no deeper mixing or reaction was tried.", "resistance": "Landauer transmission at zero bias between two semi-infinite perfect crystals, from plane-wave PAW DFT in our DFT code, in r²SCAN, PBEsol and LAK (the meta-GGA of Lebeda, Aschebrock and Kümmel), all on one structure. The junction's potential comes from a slab of 238 atoms, with about 15 Å or more of each crystal, k-points that span 38 Å or more, a Gaussian smearing of 0.1 eV and no search for lower electronic states. Each crystal's potential comes from a bulk run of its own. The plane waves fade out smoothly around 510 eV in r²SCAN, 480 eV in PBEsol and 570 eV in LAK. The conductance per area, G, is averaged over the electrons' energies at 300 K, with the atoms at rest, and is summed over 100 inequivalent k-points in r²SCAN, on a fixed mesh of 14×14. With G₁ and G₂ the perfect crystals' ballistic conductances, the specific resistance is 1/G − (1/G₁ + 1/G₂)/2, a formula that takes the arriving electrons' directions to be randomised. 1 fΩ m² is 10⁻¹⁵ Ω m².", "adhesion": "The work of adhesion parts two materials. A bare lead is left with a perfect, pure face, for which any atoms come from or go to its bulk, and a film stays on its other side. The film's lower face was relaxed bare both from its form in the stack and with its outer three planes put back on their sites. The first ended 0.40 J/m² (20% of that work) higher, and the second is used. The film's upper face was relaxed bare both from its form in the stack and with its outer three planes put back on their sites. The first ended 0.39 J/m² (20% of that work) higher, and the second is used. Each half keeps the stack's plane lattice, and was shaken and relaxed by r²SCAN, with no search for reconstructions. The energies are single points with 28 k-points and 0.15 eV of smearing, extrapolated to none, each with a search for lower electronic states, which tries other magnetic orders in r²SCAN only. PBEsol and RPBE use r²SCAN's structures, scaled evenly to their own mean volume of the two leads."}, "checks_and_errors": {"resistance": "This method missed its lab check. On sharp joins of 27 pairs of elemental metals, the main method differed from the resistances measured in cold, mostly sputtered multilayers by a factor of 1.8 on average, with 16 too high, and several off by over threefold. A magnet counted by a quarter of the sum of its two spins' resistances. Without the 4 pairs that mix most in those samples the mean factor was 1.6. Where two pairs' measurements differ by over 75%, it ordered them rightly 83% of the time. Through a layer of h-BN it was many orders of magnitude under the one measurement, whose transferred sheet may not have been in clean contact. We found no usable measurement for a conducting liner, a residue or a compound's join. As a second code, SIESTA with TBtrans repeated 88 of our smaller junctions in PBEsol, on the same structures and by the same formula. Of those, 53 had a liner or residue, and 81 were drawn at random. It gave no result on 2 more. It hadn't finished 2 more. Our DFT code's whole resistance differed from SIESTA's by a median 1.9%, and by at most 17%.", "adhesion": "Works of adhesion missed our lab check, on 12 similar pairs, nearly all with Cu. Clean cells at 0 K differed from the measurements, most of which were made hot, by 99% of their size on average (10 too high).", "our_tests_of_these_stacks": "In 12 stacks, longer leads with refined k-points moved the resistance by under 4%, but by 9% through graphene. In eight, denser k-points moved the work by under 1%. Relaxing 4 Å more of each lead moved the work by up to 3%, and the resistance by up to 4% in six joins and by 5, 9 and 21% through three crystalline films. In 11 such stacks drawn at random, a search of twice the effort from another seed found a form over 0.01 J/m² lower once, by 0.08 J/m². The match matters more: Mo(001) | TiN(001) | Mo(001) had about three times the resistance and twice the adhesion with Mo[100] along TiN[110], atom for atom, as with their cube axes aligned, at 8:9 cells. ", "limits": "The film has no vacancies or grain boundaries, and its atoms are at rest, so it lacks a real film's own resistivity, and its resistance needn't rise with its thickness. A real liner is often amorphous, off its formula or oxidised. A small repeat has no widely spaced misfit dislocations, and fixes the crystals' orientation and strain. Against most of our conductors the main method rebuilds this face of TaN, which can raise the resistance severalfold or more, while PBEsol often prefers it whole. A real interface needn't reach its lowest form, so the values are only a rough guide to one."}, "layers_in_r²SCAN": {"lower TiSi2": {"crystal": "C54", "axes_of_its_indices_A": [4.8, 8.2, 8.5], "surface_cells": 3, "principal_strains_in_the_plane_percent": [0.0, -0.2], "strain_along_the_normal_percent": 0.0}, "TaN": {"crystal": "rock salt", "surface_cells": 7, "principal_strains_in_the_plane_percent": [0.4, 0.0], "height_from_its_lowest_atom_to_its_highest_A": 7.76, "least_angle_between_its_closest_rows_of_metal_or_Si_atoms_and_those_of_the_crystal_below_deg": 18}, "upper TiSi2": {"crystal": "C54", "axes_of_its_indices_A": [4.8, 8.2, 8.5], "surface_cells": 3, "principal_strains_in_the_plane_percent": [0.0, -0.2], "strain_along_the_normal_percent": 0.0, "least_angle_between_its_closest_rows_of_metal_or_Si_atoms_and_those_of_the_crystal_below_deg": 18}, "atoms_added_to_the_lower_and_the_upper_lead's_perfect_face": [0, 0]}, "resistance": {"by_method": {"r²SCAN": {"specific_resistance_fOhm_m2": 6.88, "conductance_per_fOhm_m2": 0.1145, "perfect_crystal's_ballistic_conductance_per_fOhm_m2": 0.54, "percent_of_channels_reflected": 78.8, "change_in_the_resistance_on_every_other_k_point_percent": 2.6}, "PBEsol": {"specific_resistance_fOhm_m2": 6.32, "conductance_per_fOhm_m2": 0.1224, "perfect_crystal's_ballistic_conductance_per_fOhm_m2": 0.539, "percent_of_channels_reflected": 77.3, "change_in_the_resistance_on_every_other_k_point_percent": 3.9}, "LAK": {"specific_resistance_fOhm_m2": 7.23, "conductance_per_fOhm_m2": 0.1103, "perfect_crystal's_ballistic_conductance_per_fOhm_m2": 0.544, "percent_of_channels_reflected": 79.7, "change_in_the_resistance_on_every_other_k_point_percent": 1.0}}, "range_across_methods_as_percent_of_their_mean": 13.4, "what_it_adds_to_a_via_of_10_by_10_nm_in_r²SCAN_ohm": 68.8}, "adhesion": {"lower TiSi2 | TaN": {"work_of_adhesion_J_m2": {"r²SCAN": 1.95, "PBEsol": 2.36, "RPBE": 1.33}, "work_functions_of_the_parted_faces_in_r²SCAN_eV": {"lower half": 3.69, "upper half": 5.58}}, "TaN | upper TiSi2": {"work_of_adhesion_J_m2": {"r²SCAN": 1.98, "PBEsol": 2.37, "RPBE": 1.34}, "work_functions_of_the_parted_faces_in_r²SCAN_eV": {"lower half": 5.59, "upper half": 3.69}}}, "other_low_forms": [{"r²SCAN_energy_over_the_given_form_J_m2": 0.531, "PBEsol_single_point_energy_over_the_given_form_J_m2": 0.355, "RPBE_single_point_energy_over_the_given_form_J_m2": 0.452, "r²SCAN_specific_resistance_fOhm_m2": 3.72, "notes": ["It's the lowest relaxed form whose crystals are whole, and rebuilt ones that aren't listed may lie under it."]}, {"r²SCAN_energy_over_the_given_form_J_m2": 0.56, "atoms_added_to_the_lower_and_the_upper_lead's_perfect_face": [0, -3], "r²SCAN_specific_resistance_fOhm_m2": 5.99, "notes": ["Its crystals are whole."]}], "with_copper_for_comparison": {"Cu(111) | 7 atomic planes of N-terminated rock-salt TaN(111) | Cu(111)": {"specific_resistance_fOhm_m2": {"r²SCAN": 22.6, "PBEsol": 15.2, "LAK": 30.4}, "least_work_of_adhesion_J_m2": {"r²SCAN": 1.38, "PBEsol": 1.23, "RPBE": 0.7}, "notes": ["Its TaN's face is rebuilt, and its lowest whole form has 5.77 fΩ m² in r²SCAN.", "In r²SCAN a form that is only 0.026 J/m² higher has 0.23 times this resistance, so the value hangs on which of them forms.", "In r²SCAN its transmission changes by a factor of 1.6 within 0.1 eV of the Fermi level, so its resistance may be sensitive to the smearing and the functional."]}}, "bonds_and_charges_in_r²SCAN": {"lower TiSi2 | TaN": {"spacing_of_the_two_first_layers_A": 1.69, "their_ranges_of_heights_A": [0.36, 0.21], "pairs_of_the_two_materials": {"Si-N": {"shortest_A": 1.84, "within_2.18_A": {"per_nm2": 10.2, "mean_A": 1.9}}, "Si-Ta": {"shortest_A": 2.56, "within_3.07_A": {"per_nm2": 3.4, "mean_A": 2.68}}, "Ti-N": {"shortest_A": 1.98, "within_2.59_A": {"per_nm2": 11.9, "mean_A": 2.28}}, "Ti-Ta": {"shortest_A": 2.83, "within_3.48_A": {"per_nm2": 8.5, "mean_A": 3.1}}}, "atoms_at_the_interface": {"lower TiSi2": {"Si": {"atoms": 6, "mean_bader_charge_e": 0.13}, "Ti": {"atoms": 3, "mean_bader_charge_e": 1.4}}, "TaN": {"N": {"atoms": 7, "mean_bader_charge_e": -1.82}}}}, "TaN | upper TiSi2": {"spacing_of_the_two_first_layers_A": 1.71, "their_ranges_of_heights_A": [0.2, 0.38], "pairs_of_the_two_materials": {"N-Si": {"shortest_A": 1.86, "within_2.18_A": {"per_nm2": 10.2, "mean_A": 1.91}}, "N-Ti": {"shortest_A": 1.99, "within_2.59_A": {"per_nm2": 11.9, "mean_A": 2.27}}, "Ta-Si": {"shortest_A": 2.56, "within_3.07_A": {"per_nm2": 1.7, "mean_A": 2.56}}, "Ta-Ti": {"shortest_A": 2.85, "within_3.48_A": {"per_nm2": 8.5, "mean_A": 3.12}}}, "atoms_at_the_interface": {"TaN": {"N": {"atoms": 7, "mean_bader_charge_e": -1.82}}, "upper TiSi2": {"Ti": {"atoms": 3, "mean_bader_charge_e": 1.41}, "Si": {"atoms": 6, "mean_bader_charge_e": 0.11}}}}, "the leads' deeper relaxed planes": {"lower TiSi2": {"Si": {"atoms": 12, "mean_bader_charge_e": -0.6}, "Ti": {"atoms": 6, "mean_bader_charge_e": 1.25}}, "upper TiSi2": {"Ti": {"atoms": 6, "mean_bader_charge_e": 1.25}, "Si": {"atoms": 12, "mean_bader_charge_e": -0.6}}}, "net_bader_charge_e_per_nm2": {"lower TiSi2": 8.8, "TaN": -17.5, "upper TiSi2": 8.7}}, "notes": ["At the TaN's face with the lower TiSi2, 1 of the outer plane's 7 Ta atoms in a repeat lies 0.8 Å out from its site, but not beyond the outer N plane's mean height.", "At the TaN's face with the lower TiSi2, the outer N atoms have slipped sideways, to lie nearly over the next N plane's, as in WC-type TaN.", "At the TaN's face with the upper TiSi2, 1 of the outer plane's 7 Ta atoms in a repeat lies 0.8 Å out from its site, but not beyond the outer N plane's mean height.", "At the TaN's face with the upper TiSi2, the outer N atoms have slipped sideways, to lie nearly over the next N plane's, as in WC-type TaN.", "Its work is counted to the lower of two forms of the bare TaN, rebuilt or as cut, and so needn't be that of a quick cleavage. No cut within the TaN was tried, and one may be weaker.", "r²SCAN found moments of up to 0.2 μB in the lower half of cut 1 and 0.2 μB in the upper half of cut 2, counting the slab's far faces. The other methods' single points lost them, so those moments may be an artefact of r²SCAN."], "structure": {"about": "The relaxed slab. Its first 18 atoms and its next 18 are perfect crystal, which the lower and the upper lead continue.", "cell_A": [[8.227, 0.0, 0.0], [-4.1135, 7.1532, 0.0], [0.0, 0.0, 42.0]], "atoms_A": [["Si", 1.018, 4.431, 8.631], ["Si", 5.132, 2.047, 8.631], ["Si", -3.095, 6.815, 8.631], ["Si", -0.422, 2.047, 8.631], ["Si", -0.422, 6.815, 8.631], ["Si", 3.691, 4.431, 8.631], ["Ti", -1.759, 4.431, 8.631], ["Ti", 2.355, 2.047, 8.631], ["Ti", 2.355, 6.815, 8.631], ["Si", 1.635, 3.239, 6.5], ["Si", 5.748, 0.854, 6.5], ["Si", -2.479, 5.623, 6.5], ["Si", -1.038, 3.239, 6.5], ["Si", 3.075, 0.854, 6.5], ["Si", 3.075, 5.623, 6.5], ["Ti", 0.298, 5.623, 6.5], ["Ti", 4.412, 3.239, 6.5], ["Ti", 0.298, 0.854, 6.5], ["Ti", 1.149, 3.409, 32.562], ["Ti", 5.262, 1.025, 32.562], ["Ti", -2.965, 5.794, 32.562], ["Si", -0.188, 1.025, 32.562], ["Si", -0.188, 5.794, 32.562], ["Si", 3.926, 3.409, 32.562], ["Si", 2.485, 1.025, 32.562], ["Si", 2.485, 5.794, 32.562], ["Si", -1.628, 3.409, 32.562], ["Ti", -0.908, 2.217, 34.694], ["Ti", -0.908, 6.986, 34.694], ["Ti", 3.205, 4.602, 34.694], ["Si", -3.685, 6.986, 34.694], ["Si", 0.428, 4.602, 34.694], ["Si", 4.542, 2.217, 34.694], ["Si", 1.869, 2.217, 34.694], ["Si", 1.869, 6.986, 34.694], ["Si", -2.245, 4.602, 34.694], ["Si", -2.585, 5.737, 14.926], ["Si", 1.495, 3.101, 15.034], ["Si", 6.045, 0.445, 15.088], ["Si", 3.089, 5.473, 15.058], ["Si", -1.174, 3.38, 15.071], ["Si", 3.052, 1.114, 15.027], ["Ti", 0.33, 0.856, 15.288], ["Ti", 0.278, 5.547, 14.928], ["Ti", 4.414, 3.298, 15.169], ["Si", 1.019, 2.01, 12.91], ["Si", 1.002, 6.785, 12.821], ["Si", 5.116, 4.402, 12.893], ["Si", 3.667, 6.831, 12.922], ["Si", -0.443, 4.418, 12.815], ["Si", 3.709, 2.093, 12.923], ["Ti", 6.448, 2.014, 13.034], ["Ti", -1.719, 6.852, 12.919], ["Ti", 2.312, 4.416, 12.911], ["Si", 1.617, 0.852, 10.779], ["Si", 1.652, 5.63, 10.762], ["Si", 5.742, 3.218, 10.801], ["Si", 7.195, 0.86, 10.81], ["Si", -1.049, 5.624, 10.765], ["Si", 3.082, 3.243, 10.778], ["Ti", 0.306, 3.221, 10.756], ["Ti", 4.404, 0.868, 10.77], ["Ti", 4.413, 5.625, 10.774], ["N", 0.38, 5.696, 16.902], ["N", 3.277, 4.641, 16.718], ["N", 6.086, 3.26, 16.705], ["N", 0.896, 2.542, 16.745], ["N", 3.743, 1.449, 16.694], ["N", 6.728, 0.572, 16.789], ["N", -2.815, 6.724, 16.742], ["Ta", 4.99, 0.159, 18.056], ["Ta", 3.782, 6.314, 18.046], ["Ta", -1.523, 5.179, 17.191], ["Ta", 1.506, 4.261, 17.987], ["Ta", 4.348, 3.164, 18.0], ["Ta", -0.897, 2.155, 18.034], ["Ta", 1.994, 1.201, 17.984], ["N", 0.695, 5.687, 19.489], ["N", 3.19, 4.586, 19.355], ["N", 6.005, 3.144, 19.449], ["N", 0.89, 2.535, 19.362], ["N", 3.802, 1.533, 19.35], ["N", 6.735, 0.512, 19.44], ["N", -2.935, 6.936, 19.482], ["Ta", -0.972, 6.803, 20.195], ["Ta", 2.129, 6.108, 20.974], ["Ta", 5.158, 4.924, 20.185], ["Ta", -0.433, 4.059, 20.167], ["Ta", 2.62, 2.873, 20.565], ["Ta", 5.669, 1.711, 20.968], ["Ta", 0.096, 0.814, 20.975], ["N", -1.496, 5.27, 21.721], ["N", 1.454, 4.226, 21.788], ["N", 4.392, 3.241, 21.796], ["N", -0.764, 2.611, 21.657], ["N", 2.068, 1.195, 21.797], ["N", 4.574, 0.076, 21.685], ["N", 4.095, 5.964, 21.698], ["Ta", -2.628, 6.617, 23.136], ["Ta", 0.252, 5.596, 23.105], ["Ta", 3.254, 4.532, 23.144], ["Ta", -2.062, 3.588, 23.129], ["Ta", 0.895, 2.599, 23.14], ["Ta", 3.754, 1.505, 23.168], ["Ta", 6.768, 0.453, 23.9], ["N", -1.529, 5.293, 24.385], ["N", 1.463, 4.369, 24.404], ["N", 4.387, 3.143, 24.449], ["N", -0.856, 2.31, 24.25], ["N", 2.038, 1.241, 24.444], ["N", 4.813, 0.038, 24.405], ["N", 3.988, 6.129, 24.454], ["Ti", -0.956, 7.066, 25.86], ["Ti", 3.219, 4.573, 25.989], ["Ti", -0.913, 2.215, 26.236], ["Si", 0.676, 4.267, 26.08], ["Si", 4.495, 2.339, 26.131], ["Si", -3.658, 6.741, 26.159], ["Si", 5.717, 0.138, 26.214], ["Si", -1.888, 4.697, 26.122], ["Si", 1.901, 2.132, 26.16], ["Ti", 1.141, 5.776, 28.183], ["Ti", 5.29, 3.44, 28.248], ["Ti", 1.121, 1.002, 28.261], ["Si", -0.177, 3.394, 28.383], ["Si", 3.919, 1.024, 28.28], ["Si", 3.912, 5.751, 28.262], ["Si", 2.481, 3.409, 28.288], ["Si", 6.595, 1.023, 28.355], ["Si", -1.661, 5.848, 28.271], ["Ti", -0.919, 4.622, 30.432], ["Ti", 3.206, 2.217, 30.433], ["Ti", 3.207, 6.967, 30.42], ["Si", 0.443, 2.211, 30.429], ["Si", 0.414, 6.977, 30.381], ["Si", 4.532, 4.603, 30.408], ["Si", 1.873, 4.607, 30.386], ["Si", 5.96, 2.224, 30.416], ["Si", -2.236, 6.992, 30.415]]}, "run_times": ["r²SCAN relaxation of a bulk crystal, in our DFT code, 2 runs (2 to 6 atoms): 6 to 27 s each on 8 vCPUs (AMD EPYC).", "r²SCAN relaxation of the bulk crystals on their common plane lattice, in our DFT code (2 atoms): 138 s on 16 vCPUs (AMD EPYC).", "search for the stack's forms with the learned potentials PET-MAD-XS and PET-MAD, 2 runs (139 atoms): 1,111 to 1,355 s each on 16 vCPUs (AMD EPYC).", "r²SCAN relaxation of the stack, in our DFT code, 6 runs (133 to 139 atoms): 29 to 47 s each on one H200.", "r²SCAN single point of a strained bulk crystal, in our DFT code (6 atoms): 72 s on 16 vCPUs (AMD EPYC).", "r²SCAN relaxation of the stack, in our DFT code, 11 runs (133 to 139 atoms): 52 to 174 s each on one H100.", "r²SCAN relaxation of the stack, in our DFT code, which ended unfinished (139 atoms): 161 s on one H100.", "r²SCAN single point, in our DFT code, 3 runs (94 to 139 atoms): 54 to 78 s each on one H100.", "r²SCAN single point, in our DFT code, 2 runs (136 to 139 atoms): 78 to 92 s each on one H200.", "r²SCAN relaxation of one of the parted halves, in our DFT code, 6 runs (45 to 94 atoms): 11 to 23 s each on one H100.", "r²SCAN single point, in our DFT code, 2 runs (45 atoms): 846 to 1,249 s each on 16 vCPUs (AMD EPYC).", "PBEsol relaxation of a bulk crystal, in our DFT code (6 atoms): 28 s on 16 vCPUs (AMD EPYC).", "PBEsol single point, in our DFT code, 4 runs (45 to 94 atoms): 83 to 944 s each on 16 vCPUs (AMD EPYC, Intel Xeon).", "RPBE relaxation of a bulk crystal, in our DFT code (6 atoms): 38 s on 16 vCPUs (AMD EPYC).", "RPBE single point, in our DFT code, 2 runs (45 atoms): 92 to 153 s each on 16 vCPUs (AMD EPYC).", "r²SCAN single point, in our DFT code, in which at least one calculation stopped for want of memory, 2 runs: 576 to 751 s each on 16 vCPUs (Intel Xeon).", "RPBE single point, in our DFT code, in which at least one calculation stopped for want of memory, 2 runs: 189 to 215 s each on 16 vCPUs (AMD EPYC, Intel Xeon).", "RPBE single point, in our DFT code, 3 runs (94 to 139 atoms): 31 to 42 s each on one H100.", "PBEsol single point, in our DFT code (139 atoms): 35 s on one H100.", "r²SCAN transmission in our DFT code (238 atoms): 100 s on one H100.", "PBEsol transmission in our DFT code (238 atoms): 91 s on one H100.", "LAK transmission in our DFT code (238 atoms): 120 s on one H100.", "r²SCAN transmission in our DFT code, 2 runs (235 to 238 atoms): 91 to 94 s each on one H200.", "PBEsol single point, in our DFT code (139 atoms): 36 s on one H200.", "RPBE single point, in our DFT code (139 atoms): 36 s on one H200."]}